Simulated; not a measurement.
{"formula": "Rb2W3O9(TeO3)", "space_group": "P31c", "property": "lattice thermal conductivity", "of": {"temperature_K": 300}, "method": {"name": "the phonons' Boltzmann equation with three-phonon, four-phonon and isotope scattering, and wave-like tunnelling between branches, on forces from r²SCAN", "program": "The DFT code, phono3py 4.13 and FourPhonon 1.3, with our own scripts for the force constants", "known_error": "In our test of r²SCAN near 300 K on 44 crystals that are bonded in three dimensions, it lay typically 13% above single crystals' measured values and 50% above polycrystals', and one in ten was off by a factor of 2."}, "notes": ["The conductivity is a mean over directions, for the perfect lattice as it is at 0 K, whether or not that survives to this temperature.", "The force constants were fitted to the forces in 48 randomly displaced supercells, with Born charges found by perturbation theory with r²SCAN.", "The strongest bonds set the cubic forces' share, which says little of a loosely held atom.", "The carriers' medians are weighted by the heat that each mode carries, and that of the free path needn't be the product of the other two. These medians follow whichever modes still carry the heat, so more scattering can raise them.", "The carriers' speed along a direction is only its part that way, and the figures that name no direction are of the mean.", "Branches are counted from the lowest at each wavevector.", "The phonons' mesh has 147 wavevectors, and a listed mode's share of the heat is that of all its equivalent wavevectors together. The modes nearest Γ also stand for the longer waves that the mesh misses, so their shares, and those of the lowest frequencies, depend on the mesh. The four-phonon rates are sampled at random, so the lifetime and share of a mode that is scattered mostly that way can be far off.", "Tunnelling between branches is in the conductivity, and is left out of the shares of the heat and of the medians.", "An element's sites are numbered in the order in which the structure lists them.", "Wavevectors q are in the reciprocal axes of the conventional cell.", "The values leave out spin–orbit coupling.", "The remaining notes are on the crystal's structure and ground state.", "In a wide-gap oxide of Ti, V, Nb, Ta, Mo or W, the gap in r²SCAN is typically 0 to 15% below the measured edge of absorption, by our tests.", "With spin–orbit coupling a gap in r²SCAN is usually too narrow, so it needn't be nearer the real one than the gap without."], "caution": "The crystal's structure or ground state is in some doubt; see the notes after the results.", "structure": {"cell": {"a": 7.315, "c": 12.216}, "sites": [["Rb", "2b", "1/3", "2/3", 0], ["Rb", "2b", "1/3", "2/3", 0.3826], ["W", "6c", 0.1452, 0.339, 0.7137], ["Te", "2a", 0, 0, 0.4549], ["O", "6c", 0.0881, 0.5487, 0.7534], ["O", "6c", 0.1273, 0.248, 0.2033], ["O", "6c", 0.1322, 0.2616, 0.8811], ["O", "6c", 0.1941, 0.3932, 0.5743]], "relaxed_in": "r²SCAN", "starting_structure": "a measured one from the Crystallography Open Database"}, "values": {"conductivity_W_per_m_K": 1.2, "conductivity_by_axis_W_per_m_K": {"a": 1.5, "b": 1.5, "c": 0.57}, "isotopically_pure_conductivity_W_per_m_K": 1.2, "conductivity_in_100_nm_grains_W_per_m_K": 1.1, "conductivity_by_axis_within_one_100_nm_grain_W_per_m_K": {"a": 1.4, "b": 1.4, "c": 0.51}, "frequency_below_which_heat_is_carried_in_100_nm_grains_cm-1": {"50%": 64, "90%": 329}, "percent_of_heat_by_the_lowest_three_branches_in_100_nm_grains": 28, "lattice_thermal_diffusivity_mm2_per_s": 0.59, "isochoric_heat_capacity_MJ_per_m3_K": 2.02, "heat_carriers": {"median_free_path_nm": 5.4, "median_speed_km_per_s": 1.8, "median_lifetime_ps": 3.3, "percent_of_heat_capacity_that_carries_half_the_heat": 2.1}, "heat_carriers_along_the_best_direction": {"median_speed_km_per_s": 1.4, "median_lifetime_ps": 3.2, "percent_of_heat_capacity_that_carries_half_the_heat": 1.4}, "heat_carriers_along_the_worst_direction": {"median_speed_km_per_s": 1.1, "median_lifetime_ps": 5.5, "percent_of_heat_capacity_that_carries_half_the_heat": 0.39}, "frequency_below_which_heat_is_carried_cm-1": {"50%": 62, "90%": 292}, "percent_of_heat_by_frequency_cm-1": {"0 to 50": 46, "50 to 100": 28, "100 to 150": 6, "150 to 200": 4, "200 to 250": 4, "250 to 300": 3, "300 to 350": 1, "350 to 400": 3, "400 to 450": 1, "over 450": 5}, "percent_of_heat_by_branch": {"1": 14, "2": 14, "3": 3, "4": 5, "5": 9, "6": 1, "7 to 108": 53}, "modes_that_carry_the_most_heat": [{"branch": 2, "at": "q = (1/7, 0, 0)", "equivalent_wavevectors": 6, "frequency_cm-1": 23, "speed_km_per_s": 2.5, "lifetime_ps": 19, "percent_of_heat": 6.9}, {"branch": 1, "at": "q = (1/7, 0, 0)", "equivalent_wavevectors": 6, "frequency_cm-1": 13, "speed_km_per_s": 1.9, "lifetime_ps": 23, "percent_of_heat": 4.6}, {"branch": 5, "at": "q = (1/7, 0, 1/3)", "equivalent_wavevectors": 12, "frequency_cm-1": 38, "speed_km_per_s": 2.8, "lifetime_ps": 4.1, "percent_of_heat": 4.0}, {"branch": 5, "at": "q = (0, 0, 1/3)", "equivalent_wavevectors": 2, "frequency_cm-1": 29, "speed_km_per_s": 2.9, "lifetime_ps": 16, "percent_of_heat": 3.9}, {"branch": 2, "at": "q = (1/7, 0, 1/3)", "equivalent_wavevectors": 12, "frequency_cm-1": 27, "speed_km_per_s": 1.8, "lifetime_ps": 9.5, "percent_of_heat": 3.7}, {"branch": 1, "at": "q = (1/7, 0, 1/3)", "equivalent_wavevectors": 12, "frequency_cm-1": 24, "speed_km_per_s": 1.8, "lifetime_ps": 8.2, "percent_of_heat": 3.4}, {"branch": 4, "at": "q = (1/7, 0, 0)", "equivalent_wavevectors": 6, "frequency_cm-1": 36, "speed_km_per_s": 3.6, "lifetime_ps": 3.6, "percent_of_heat": 2.7}, {"branch": 21, "at": "q = (2/7, 1/7, 1/3)", "equivalent_wavevectors": 12, "frequency_cm-1": 88, "speed_km_per_s": 3.3, "lifetime_ps": 2.1, "percent_of_heat": 1.8}], "heat_capacity_weighted_anharmonic_linewidth_percent_of_frequency": 3.0, "cubic_forces_at_classical_thermal_displacements_percent_of_harmonic": 15, "four_phonon_percent_of_heat_carrying_phonons_scattering": 20, "tunnelling_percent_of_conductivity": 31}, "ground_state": {"method": "r²SCAN", "program": "dft", "energy_above_hull_meV_per_atom": 0, "magnetic_order": "none"}, "notes_on_the_results": {"notes": ["The conductivity would be 23% higher without four-phonon scattering, and unchanged in the relaxation-time approximation.", "Our own correction for the longest sound waves, which phono3py's mesh samples poorly, gives 8% of the conductivity.", "The grains' walls are taken to scatter every phonon. The conductivity in grains includes 0.37 W/(m K) of tunnelling, which was calculated again with the walls' scattering added to the modes' widths. The values by axis within one grain include tunnelling.", "Tunnelling isn't calculated again for the mean values without four-phonon scattering and with one isotope of each element, but is held at 0.37 W/(m K).", "By the fitted force constants, the lowest optical mode at Γ is 25 cm⁻¹, moving the atoms mostly perpendicular to c, with 41% of its kinetic energy on W, 35% on Rb (32% on Rb1) and 16% on O; and the lowest mode of the waves that double the cell, at A, is 18 cm⁻¹, moving the atoms mostly perpendicular to c, with 48% of its kinetic energy on W, 25% on Rb (19% on Rb1), 17% on O and 10% on Te. Under 40 cm⁻¹ the fit can be off by tens of cm⁻¹, and can hide a weak instability. A mode can be low because its atoms are heavy, so these shares needn't show which atom is held most loosely.", "A separate calculation of its harmonic spectrum, by frozen waves, found no imaginary mode at its own wavevectors.", "The remaining notes are on the crystal's structure and ground state.", "The crystal's relaxation moved far from the starting structure.", "The ground state's band edges weren't searched for again with spin–orbit coupling, so its gap with that may be too wide."]}, "run_times": {"this_property": ["Drawing of randomly displaced supercells: 2 s on 4 vCPUs (AMD EPYC).", "r²SCAN single point, 50 runs: from 8 s (108 atoms, 2 k-points) to 45 s (180 atoms, 4 k-points) on 16 vCPUs (AMD EPYC), summing to 16 min.", "r²SCAN single point, 2 runs (108 atoms, 1 k-point): 22 to 24 s each on 4 vCPUs (AMD EPYC).", "r²SCAN DFPT permittivity and Born charges with their ground state (36 atoms, 32 k-points, further k-points of its own for the field's response): 36 s on 16 vCPUs (AMD EPYC).", "phono3py and FourPhonon, phonon Boltzmann transport with three-phonon scattering and randomly sampled four-phonon processes, after a fit of force constants to given forces (36 atoms, 147 three-phonon q-points): 5.8 min on 16 vCPUs (Intel Xeon).", "Together these used 5.9 vCPU-hours."]}}